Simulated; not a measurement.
{"formula": "CuIn2Se3S", "space_group": "P1", "property": "electric field gradients and quadrupole couplings", "method": {"name": "r²SCAN+rVV10", "program": "dft", "known_error": "In our tests on 74 crystals, 83 quadrupole couplings of various elements lay typically 10% from the measured ones, and within 25% four times in five, though small ones can be far off."}, "notes": ["The gradients are for atoms at rest. Vzz is the tensor's principal value of largest size. A coupling is the size of eQVzz/h, for the isotope's tabulated quadrupole moment Q (Stone, IAEA, INDC(NDS)-0833, 2021). A site's number counts its element's sites in the structure's order.", "Spin–orbit coupling is left out, which can move the gradients at and beside In. In our tests it moved some heavy elements' by next to nothing, and Bi's in Bi₂Se₃ by over half."], "values": {"sites": {"Cu": {"Vzz_1e21_V_per_m2": -2.24, "asymmetry": 0.69, "Vzz_axis": "at 13° to its shortest bond (to S)", "isotope": "63Cu", "quadrupole_coupling_size_MHz": 11.9, "highest_NQR_line_MHz": 6.42}, "In1": {"Vzz_1e21_V_per_m2": -0.87, "asymmetry": 0.75, "isotope": "115In", "quadrupole_coupling_size_MHz": 16.2, "highest_NQR_line_MHz": 2.58}, "In2": {"Vzz_1e21_V_per_m2": -1.14, "asymmetry": 0.5, "isotope": "115In", "quadrupole_coupling_size_MHz": 21.3, "highest_NQR_line_MHz": 3.47}, "Se1": {"Vzz_1e21_V_per_m2": -14.6, "asymmetry": 0.32}, "Se2": {"Vzz_1e21_V_per_m2": -13.8, "asymmetry": 0.34}, "Se3": {"Vzz_1e21_V_per_m2": -15.3, "asymmetry": 0.35}, "S": {"Vzz_1e21_V_per_m2": -8.32, "asymmetry": 0.39, "isotope": "33S", "quadrupole_coupling_size_MHz": 14.0, "highest_NQR_line_MHz": 7.15}}}, "structure": {"cell": {"a": 5.543, "b": 5.551, "c": 6.858, "alpha": 66.82, "beta": 66.46, "gamma": 89.8}, "sites": [["Cu", "1a", 0, 0, 0], ["In", "1a", 0.5098, 0.4853, 0.0044], ["In", "1a", 0.7593, 0.2386, 0.5127], ["Se", "1a", 0.1411, 0.06, 0.2678], ["Se", "1a", 0.3426, 0.8582, 0.7431], ["Se", "1a", 0.6158, 0.6538, 0.2698], ["S", "1a", 0.9146, 0.3668, 0.7573]], "relaxed_in": "r²SCAN+rVV10", "starting_structure": "a calculated one from the Open Quantum Materials Database"}, "ground_state": {"method": "r²SCAN+rVV10", "program": "dft", "energy_above_hull_meV_per_atom": 70, "magnetic_order": "none"}, "notes_on_the_results": {"notes": ["By Löwdin's projections, Cu's d orbitals hold 9.65 electrons, and dxy + dx²−y² − (dxz + dyz)/2 − dz² is −0.01, with z along the axis of Vzz. These counts move charge from anions to cations, so they compare only between sites with like neighbours, and to about 0.03 electron. A positive imbalance makes Vzz more positive, but uneven p orbitals, which aren't counted, often outweigh it.", "At In1, In2, Se1, Se2, Se3 and S, a coarser mesh of k-points may change the gradient by up to a quarter, or by 0.04 × 10²¹ V/m² where it is small."]}, "run_times": {"this_property": ["r²SCAN+rVV10 single point with electric field gradients, 2 runs (7 atoms): 53 s (1,200 k-points) and 1.7 min (2,700 k-points) on 16 vCPUs (AMD EPYC).", "r²SCAN+rVV10 single point (7 atoms, 567 k-points): 52 s on 16 vCPUs (AMD EPYC).", "Together these used 56 vCPU-minutes."]}}